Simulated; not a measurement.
{"formula": "TlScTe2", "space_group": "R-3m", "property": "Bader charges", "method": {"name": "r²SCAN+rVV10, with Bader's analysis of the density", "program": "our DFT code", "known_error": "In our tests on over 100 crystals, our DFT code's and VASP's mean charges of an element differed by 0.01 e in the median, and by about 0.3 e at most, in perchlorates, where our DFT code's match a calculation with all the electrons."}, "notes": ["A Bader charge is not an oxidation state: in a salt it's usually smaller, and in an alloy it also counts how the atoms share the space.", "Our own script averages the atoms' charges, and gives any maximum of the density on a bond between two like atoms of a non-metal or metalloid to those atoms.", "The values leave out spin–orbit coupling.", "The remaining notes are on the crystal's structure and ground state.", "With spin–orbit coupling a gap in r²SCAN+rVV10 is usually too narrow, so it needn't be nearer the real one than the gap without."], "caution": "The crystal's structure or ground state is in some doubt; see the notes after the results.", "structure": {"cell": {"a": 4.226, "c": 24.138}, "sites": [["Tl", "3a", 0, 0, 0], ["Sc", "3b", 0, 0, 0.5], ["Te", "6c", 0, 0, 0.2349]], "relaxed_in": "r²SCAN+rVV10", "starting_structure": "a calculated one from the Materials Project"}, "values": {"mean_charges_e": {"Tl": 0.49, "Sc": 1.69, "Te": -1.09}, "mean_basin_volumes_Å3": {"Tl": 30.9, "Sc": 12.0, "Te": 40.7}}, "ground_state": {"method": "r²SCAN+rVV10", "program": "our DFT code", "energy_above_hull_meV_per_atom": 0, "magnetic_order": "none"}, "notes_on_the_results": {"notes": ["The remaining notes are on the crystal's structure and ground state.", "In r²SCAN+rVV10, a gap as narrow as this crystal's is often half the real one, or less."]}, "run_times": {"this_property": ["Our DFT code, r²SCAN+rVV10 single point with Bader charges (4 atoms, 392 k-points): 7 s on 4 vCPUs (AMD EPYC)."]}}